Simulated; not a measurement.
{"formula": "PuPd2Si2", "space_group": "I4/mmm", "property": "optical response and colour of a metal", "method": {"name": "r²SCAN", "program": "dft", "known_error": "In our tests on 21 metals, its reflectance near 633 nm missed the measured one by 4 percentage points in the median, but by 19 to 28 in copper, TiN and AuAl₂, and in an earlier test by 38 in VN."}, "notes": ["The spectrum is that of independent particles, without local fields or spin–orbit coupling. The free electrons' damping isn't calculated, but taken as 0.1 eV. The transitions between bands are smeared by 0.1 eV, and their lifetimes, which would smooth peaks and dips, are left out.", "A reflectance is a flat surface's at normal incidence, and the colour is that of its mirror reflection in daylight. They and ε are means over polarisations. The film is free-standing and has that mean ε, and the sunlight is AM1.5G. The sphere is far smaller than the wavelength, and a value for a range is a mean over photon energy.", "The lowest plasmon is taken as the first energy at which ε₁ rises through zero with an ε₂ under 2, or under 5 if that zero is sharp. The strongest peak of energy loss can lie far higher. Over 8 eV ε₁ often grazes zero, so the plasmon can be many eV wide, and another zero could have counted. Its energy hasn't been tested against measurement.", "The remaining notes are on the crystal's structure and ground state.", "A partly filled 5f shell has several states in r²SCAN, and a calculation can end in one that is up to 0.1 eV per atom above the lowest, with another gap and another ranking of the magnetic orders. In our tests, r²SCAN's volumes for metals with moments on plutonium ran from 6% too small to 10% too large.", "The ground state's moments on plutonium are the spins alone, without the orbital moments that spin–orbit coupling brings. The real moments on plutonium, and their order, may be quite different, and in many such metals they vanish.", "DFT can miss strong correlation in the 5f bands of plutonium, so the real states at the Fermi level may be quite different.", "r²SCAN can give a metal moments that are too large, or that the real one lacks, and can choose the wrong order."], "caution": "Some of these results are doubtful; see the notes after them.", "values": {"unscreened_plasma_energy_of_free_electrons_eV": 3.22, "polarisation_of_plasmon_and_onset": "across c", "lowest_plasmon_eV": 15.61, "interband_onset_eV": null, "reflectance_percent": {"450 nm": 41, "550 nm": 51, "633 nm": 52, "650 nm": 54}, "permittivity_at_633_nm": {"ε1": -3.5, "ε2": 13}, "interband_ε2": {"0.5 eV": 92, "0.75 eV": 59, "1 eV": 36, "1.25 eV": 26, "1.5 eV": 19, "2 eV": 13, "3 eV": 7.9, "5 eV": 8.0}, "plasmonic_quality_−ε1/ε2_at_633_nm": 0.26, "colour_CIELAB": {"L*": 76, "a*": -1, "b*": 9, "C*": 9}, "sunlight_absorbed_by_an_opaque_piece_percent": 42, "daylight_through_a_10_nm_film_percent": 36, "width_of_hyperbolic_range_eV": null, "absorption_of_a_small_sphere_in_water_um2_per_um3": {"400 to 700 nm": 24, "700 to 1350 nm": 6.1}, "mean_interband_ε2_from_800_to_2500_nm": 42}, "structure": {"cell": {"a": 4.138, "c": 10.077}, "sites": [["Pu", "2a", 0, 0, 0], ["Pd", "4d", 0, 0.5, 0.25], ["Si", "4e", 0, 0, 0.3843]], "relaxed_in": "r²SCAN", "starting_structure": "a calculated one from the Materials Project"}, "ground_state": {"method": "r²SCAN", "program": "dft", "energy_above_hull_meV_per_atom": 0, "magnetic_order": "antiferromagnetic"}, "notes_on_the_results": {"notes": ["The free electrons' plasma energy is 3.22 eV (3.3 across c and 3.0 along c). The plasmon is given for light polarised across c, where the crystal conducts best. That polarisation's ε₁ first rises through zero at 2.26 eV, but with an ε₂ of 12 that is too damped to count as a plasmon. The lowest zero that is sharp, or has little loss, is the plasmon at 15.61 eV.", "For light polarised across c, the ε₂ of the transitions between bands is already over 1 at 0.3 eV, the lowest energy that is looked at, so no onset is given. A clear window, in which it stays under 1 just above the plasmon, is looked for only where the plasmon lies under 5 eV.", "At 633 nm, by axis, ε is −1.4 + 12i across c and −7.6 + 15i along c. Depending on the polarisation, the reflectance runs from 46 to 61%, a contrast of 15 points.", "The absorption of a small sphere of it in water has no strong, clear peak between 0.5 and 5 eV. The sphere's plasmon needs ε₁ near −3.5 and a small ε₂.", "From 2.04 eV to 3.10 eV, ε₁ is negative for one polarisation and positive for another, and that is the widest of several such stretches. But to count as hyperbolic it has to be larger in size than ε₂ in both, and no such range is 0.05 eV wide. Within that stretch it comes nearest at 2.92 eV, where ε is 1.1 + 9.2i across c and −1.2 + 6.4i along c.", "These are the figures of the magnetic order that is given, and can change much with that order. The plasma energy and colour can be far off if the moments are false. Correlation, which makes the electrons of a narrow f band heavier, is left out, so the real plasma energies are probably lower. Its magnetic order, with its orbitals, has less symmetry than the structure, and so adds to any difference between polarisations. Domains, or warmth, would average that part out. r²SCAN misplaces the f levels of Pu, so the transitions from or to them are unreliable.", "The order of its spins splits polarisations that the structure makes alike, so its contrast between polarisations and any hyperbolic range may owe something to that order, and aren't given as values.", "The remaining notes are on the crystal's structure and ground state.", "In its magnetic order, a distortion strains the crystal by up to 0.3% and shifts atoms by up to 0.03 Å, which is averaged out in the structure that is given.", "Spin–orbit coupling takes the ground state's density of states at the Fermi level from 0.85 to 0.67 per eV per atom. So large a change may come from a sharp peak, and is then unreliable."]}, "run_times": {"this_property": ["r²SCAN single point with independent-particle optics (10 atoms, 480 k-points, 96 empty bands, spin-polarised): 67 min on 16 vCPUs (AMD EPYC)."]}}